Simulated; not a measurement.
{"formula": "C4H5N3", "space_group": "Cmc2_1", "property": "refractive index and optical absorption", "method": {"name": "r²SCAN+rVV10 by independent particles, moved to HSE06's gap, without excitons, local fields, phonons or spin–orbit coupling", "program": "dft", "known_error": "In our tests on three crystals of molecules or rare-gas atoms the refractive index was 6 to 9% too high, partly because their relaxed cells are denser than the measured ones."}, "notes": ["Local fields, which are strong in a molecule or a molecular ion, would lower the index most along its bonds, and can halve the birefringence.", "The onsets rest on HSE06's gap, which is too narrow in such crystals, and leave out excitons, which lower a real edge and so take back much of that error, or reverse it. In our two tests, that gap lay 0.3 and 0.4 eV above the measured edge of absorption.", "Coordinates of k are in the reciprocal axes of the conventional cell.", "The remaining notes are on the crystal's structure and ground state.", "In a crystal of molecules, the gap in r²SCAN+rVV10 was typically 35 to 45% narrower than by G₀W₀ in our tests."], "values": {"refractive_index_at_long_wavelengths": 1.66, "electronic_permittivity": 2.75, "refractive_index_at_589_nm": 1.68, "refractive_index_at_589_nm_by_polarisation": {"along a": 1.59, "along b": 1.74, "along c": 1.7}, "birefringence_at_long_wavelengths": 0.134, "birefringence_at_589_nm": 0.142, "abbe_number": 50, "onset_of_direct_absorption_at_1_per_μm_eV": 6.06, "onset_above_band_gap_eV": 0.05, "onset_of_direct_absorption_at_10_per_μm_eV": 6.23, "direct_absorption_at_589_nm_per_μm": 0, "efficiency_of_an_ideal_solar_cell_0.5_μm_thick_by_direct_absorption_percent": 0.0}, "structure": {"cell": {"a": 11.496, "b": 5.137, "c": 7.532}, "sites": [["C", "8b", 0.1073, 0.0787, 0], ["C", "8b", 0.1313, 0.2865, 0.1289], ["H", "4a", 0, 0.2875, 0.8375], ["H", "8b", 0.1064, 0.1077, 0.57], ["H", "8b", 0.1805, 0.075, 0.9073], ["N", "4a", 0, 0.1132, 0.9013], ["N", "8b", 0.1471, 0.4588, 0.2245]], "relaxed_in": "r²SCAN+rVV10", "starting_structure": "a measured one from the Crystallography Open Database"}, "ground_state": {"method": "r²SCAN+rVV10", "program": "dft", "energy_above_hull_meV_per_atom": 293, "magnetic_order": "none"}, "notes_on_the_results": {"notes": ["Every transition is moved up by 1.23 eV, which makes the least direct gap 6.05 eV, as in HSE06. The band gap in HSE06 is 6.01 eV, and without phonons nothing is absorbed between the two.", "The transition across r²SCAN+rVV10's least direct gap, at a point near k = (1, 0.17, 0), is weak: its Kane energy 2|p|²/m is 0.13 eV, as a mean over polarisations (0.00 along a, 0.39 along b and 0.00 along c). The first transition at that point whose mean Kane energy is 1 eV or more lies 2.36 eV higher.", "The polarisations' onsets lie close together: their spread, from where one reaches 1 per μm to where all do, is 0.08 eV.", "Up to 13 eV, the mean ε₂, smoothed by 0.1 eV, has peaks of 1.1 at 6.5 eV, 0.94 at 7.2 eV and 5.5 at 9.4 eV.", "The remaining notes are on the crystal's structure and ground state.", "Its volume ends 10% smaller than in the measured structure from which it began. The calculation leaves out thermal and zero-point expansion.", "The crystal's relaxation began in space group P2_1 with 24 atoms in the primitive cell, and ended within 0.03 Å of the higher symmetry of space group Cmc2_1.", "Another structure of this formula, a measured one (COD 2207775) in space group C2/c, made of separate C₄H₅N₃ molecules whose atoms are bonded differently, lies 114 meV per atom below the crystal."]}, "run_times": {"this_property": ["HSE06 single point with band energies (24 atoms, 24 k-points, bands at 6 k-points): 8 s on 16 vCPUs (AMD EPYC).", "r²SCAN+rVV10 single point with independent-particle optics (24 atoms, 90 k-points, 93 bands, k·p interpolation between the k-points): 29 s on 16 vCPUs (Intel Xeon).", "r²SCAN+rVV10 single point with independent-particle optics (24 atoms, 90 k-points, 1 k-point for the optics, 39 empty bands): 28 s on 16 vCPUs (Intel Xeon).", "Together these used 17 vCPU-minutes."]}}